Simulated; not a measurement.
{"step": "Ta(NH3)F2* → TaF2* + NH3*", "face": "ε-TaN(10-11)", "about": "Part of a network of reactions for the thermal atomic layer deposition of TaN on itself. The slab was cut from the crystal at rev-vdW-DF2's lattice (a = 5.210, c = 2.913 Å), and is 9.2 Å thick, with its lowest 58% of atoms held and N outermost. In rev-vdW-DF2 it had the lowest surface energy of 12 endings with the film's own formula, of 4 low-index faces that aren't polar, each in its smallest cell. In rev-vdW-DF2's tests of this slab with Cl, CO and an adatom, a finer k-mesh than the energies' moved an energy of adsorption by up to 0.02 eV (0.7%), a wider cell (where the site was the same) by 0.006 eV (0.3%), and more held layers by 0.03 eV (1.1%), where the percentages are of those energies' mean size. Vibrations are taken on a rigid slab, so by the reduced mass the stretch of a bond to one of its N, other than H's, can be a quarter or more too low. The film is taken to be this form of the crystal, though it may grow in another, or be amorphous.", "method": "Plane-wave PAW DFT in our DFT code. rev-vdW-DF2 made the structures and vibrations, from starts that learned potentials proposed, and r²SCAN+rVV10, optB88-vdW and RPBE are single points on those structures. optB88-vdW is close kin to rev-vdW-DF2, so their agreement shows little, and RPBE has no dispersion, so it binds large fragments too weakly. A star marks what is adsorbed. Each fragment is alone in its cell on a clean face, where a film that grows is crowded and rough. Energies are electronic, with no zero-point energy unless they say so. The slab is Ta48N48, with its lowest 56 atoms held, in a cell of 1.12 nm² by 25 Å, with a dipole correction. Its k-mesh is 2×2 shifted for structures and 3×3 shifted for energies, which are extrapolated from a Gaussian smearing of 0.2 eV. Each energy had a search for lower electronic states. rev-vdW-DF2's also tested for a magnet, and the other methods have spin only where it found one. Wavenumbers are with the slab held still, so by the reduced mass the stretch of a bond to one of its atoms is too low, by up to about half where that atom is much the lighter. Reactants and products are each at their lowest found, and apart, from runs that aren't among those timed here. Atoms count as bonded within 1.22 times the sum of their covalent radii plus 0.1 Å, and hollows of different stacking aren't told apart.", "search": "The learned potential PET-MAD began 18 scans and 40 guesses with the bonds half made, and refined the lowest, which it also tried at 24 other places. Another learned potential climbed from 32 copies of the lowest tops. DFT tried 2 of the lowest paths, and a lower one may exist. Moves between sites and conformers are taken to be faster than the step. One calculator jumped between all these structures, which is the likely cause of any warning on its trajectory's energy.", "known_errors": ["Against 15 barriers of small molecules on Ru, Rh, Ir and NiAl, derived from measurements (three are those of functionals that match molecular beams, one of them RPBE), the mean absolute error was 0.41 eV (46% of the mean size) in rev-vdW-DF2, 0.50 (55%) in r²SCAN+rVV10, 0.35 (39%) in optB88-vdW and 0.16 (18%) in RPBE. On average rev-vdW-DF2 put the 7 from the gas 0.56 eV (77%) too low, the 5 splittings on the surface 0.29 eV (31%) too low and the 3 recombinations 0.28 eV (22%) too high. In rev-vdW-DF2, 29 differences between them of over 0.2 eV (0.87 on average) were 58% off, and 86% had the right sign. So rev-vdW-DF2 missed our pass mark (0.2 eV and 25%, with differences under 50% off and 85% right in sign). RPBE met it. Trends between faces are barely tested. No measured case had a halogen, a precursor or a large ligand, or was on Mo or a silicide.", "In all 26 whole reactions that were checked against tabulated enthalpies (of metal halides, carbonyls and RuO₄), all four methods put the way from the gaseous precursor to the film too far uphill, by a mean 1.6 to 1.9 eV a molecule (47% to 57% of the mean size). Their spread doesn't show this error, and how it's shared among the steps is unknown.", "A random 162 steps were searched again on PET-MAD alone, about three times as hard and from another seed. In rev-vdW-DF2 its top was over 0.1 eV lower (about 14% of a typical barrier) in 24, and that much higher in 11. Only 10 of the lower ones were converged saddles that lead to the products, and those were at most 0.5 eV lower.", "As a test of the program alone, VASP made r²SCAN+rVV10 single points on the same structures for 1099 steps of smaller fragments without spin. Its barriers differed from our DFT code's by a mean 0.004 eV (0.6% of their mean size), and by at most 0.03."], "outcome": "The top is a saddle that was converged on DFT's forces, with a negative curvature along its mode. DFT relaxations from its two sides gave the structures before and after it. Those could stop at 0.05 eV/Å, so either may be a shelf and no true minimum.", "top_above_the_reactants_eV": {"rev-vdW-DF2": 0.4, "r²SCAN+rVV10": 0.42, "optB88-vdW": 0.41, "RPBE": 0.46, "range": "0.06 eV, 14% of their mean size (0.02 eV without RPBE)"}, "reaction_energy_eV": {"rev-vdW-DF2": -0.43, "r²SCAN+rVV10": -0.41, "optB88-vdW": -0.42, "RPBE": -0.44, "range": "0.03 eV, 7% of their mean size (0.02 eV without RPBE)", "signs": "agree"}, "rates": {"about": "By transition-state theory, at kT/h over the highest in free energy of the top and the two sides, with no tunnelling, diffusion or count of equivalent paths. Where two fragments meet, a constant is per site, and is to be multiplied by both coverages. The adsorbate's atoms vibrate harmonically on a rigid slab, with imaginary modes and those under 50 cm⁻¹ raised to that, which understates the entropy of what is loosely bound.", "°C": [200, 300, 400], "forward": {"rev-vdW-DF2_zero_point_change_to_the_top_eV": -0.02, "rev-vdW-DF2_prefactor_over_the_top_at_300_°C_per_s": "3.1e+12", "log10_rate_constant_per_s": {"rev-vdW-DF2": [8.4, 9.1, 9.6], "r²SCAN+rVV10": [8.2, 9.0, 9.5], "optB88-vdW": [8.3, 9.0, 9.6], "RPBE": [7.7, 8.6, 9.2], "range": [0.7, 0.5, 0.4], "range_without_RPBE": [0.2, 0.1, 0.1]}}, "backward": {"rev-vdW-DF2_zero_point_change_to_the_top_eV": -0.01, "rev-vdW-DF2_prefactor_over_the_top_at_300_°C_per_s": "9.4e+11", "log10_rate_constant_per_s": {"rev-vdW-DF2": [3.3, 4.8, 5.9], "r²SCAN+rVV10": [3.3, 4.8, 5.9], "optB88-vdW": [3.2, 4.7, 5.8], "RPBE": [2.5, 4.1, 5.3], "range": [0.8, 0.7, 0.6], "range_without_RPBE": [0.1, 0.1, 0.1]}}}, "in_rev-vdW-DF2": {"apart": {"Ta(NH3)F2*": "Ta to 2 N and 4 Ta; F to 1 Ta", "TaF2*": "Ta to 2 N and 4 Ta; F to 1 Ta", "NH3*": "N to 1 Ta"}, "along_the_path": {"before": {"eV_against_the_top_on_the_structures_mesh": -0.4, "parting_Ta1–N4_Å": 2.34, "bonded": "Ta to 2 N and 4 Ta; F to 1 Ta"}, "top": {"eV_against_the_top_on_the_structures_mesh": 0.0, "parting_Ta1–N4_Å": 2.9, "bonded": "Ta to 2 N and 4 Ta; F to 1 Ta; N to 1 Ta"}, "after": {"eV_against_the_top_on_the_structures_mesh": -0.01, "parting_Ta1–N4_Å": 3.11, "bonded": "Ta to 2 N and 4 Ta; F to 1 Ta; N to 1 Ta"}}, "at_the_top": {"bonds_to_the_slab_Å": {"Ta1–N(s)": [1.93, 2.06], "Ta1–Ta(s)": [2.79, 3.03, 3.04, 3.45], "F2–Ta(s)": [2.09], "N4–Ta(s)": [2.53]}, "own_bonds_Å": {"Ta1–F2": 2.14, "Ta1–F3": 1.93, "N4–H5": 1.03, "N4–H6": 1.03, "N4–H7": 1.02}, "bader_charge_e": 0.43, "bader_charges_e": {"Ta1": 1.8, "F2": -0.74, "F3": -0.7, "N4": -1.12, "H5": 0.39, "H6": 0.39, "H7": 0.39}, "work_function_eV": {"clean": 4.28, "with_it": 4.18}, "d_band_centre_of_the_bonded_atoms_when_clean_eV": 0.95, "largest_move_of_a_slab_atom_Å": 0.17, "wavenumbers_cm-1": "84i 80 115 133 144 162 177 200 231 246 349 415 560 599 599 1196 1554 1605 3270 3372 3437", "structure_Å": "Ta1 0.00 0.00 1.01; F2 2.04 0.43 1.50; F3 -0.39 0.16 2.89; N4 0.66 2.73 1.73; H5 0.15 2.21 2.46; H6 0.32 3.70 1.81; H7 1.66 2.70 1.97; Ta(s) -1.59 0.31 -1.26; Ta(s) 0.41 2.92 -0.78; Ta(s) 0.42 -2.36 -0.86; N(s) 0.52 0.85 -0.80; Ta(s) 2.63 0.20 -0.49; N(s) -1.15 -1.31 0.16"}}, "run_times": ["a search for a fragment's poses with the learned potential PET-MAD (103 atoms): 498 s on 16 vCPUs (AMD EPYC).", "a search for a step's saddles with the learned potential PET-MAD (103 atoms): 1,091 s on 16 vCPUs (AMD EPYC).", "rev-vdW-DF2 search for a saddle and its ends in our DFT code, with the learned potential PET-MAD choosing the steps (103 atoms): 954 s on 16 vCPUs (AMD EPYC).", "rev-vdW-DF2 relaxation of a slab in our DFT code (96 atoms): 72 s on 16 vCPUs (AMD EPYC).", "rev-vdW-DF2 single point on a slab in our DFT code, with a search for lower electronic states, 3 runs (96 to 103 atoms): 51 to 1,028 s each on 16 vCPUs (AMD EPYC, Intel Xeon).", "r²SCAN+rVV10 single point on a slab in our DFT code, with a search for lower electronic states, 2 runs (96 to 103 atoms): 400 to 514 s each on 16 vCPUs (AMD EPYC, Intel Xeon).", "optB88-vdW single point on a slab in our DFT code, with a search for lower electronic states, 2 runs (96 to 103 atoms): 78 to 106 s each on 16 vCPUs (AMD EPYC).", "RPBE single point on a slab in our DFT code, with a search for lower electronic states, 2 runs (96 to 103 atoms): 66 to 153 s each on 16 vCPUs (AMD EPYC, Intel Xeon).", "searches for saddles and their ends with a learned potential, and not DFT (103 atoms): 31 s on one shared H100.", "rev-vdW-DF2 force constants of an adsorbate by finite differences in our DFT code, 2 runs (103 atoms): 567 to 863 s each on 16 vCPUs (AMD EPYC)."]}